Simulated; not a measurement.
{"formula": "Sr5GeBi2", "space_group": "Pnma", "property": "spin–orbit splittings at the band edges", "method": {"name": "r²SCAN with spin–orbit coupling", "program": "dft", "known_error": "In our tests on 11 semiconductors with no atom heavier than tellurium, r²SCAN's split-off energies were typically 5% under the measured ones (in Carrier and Wei, arXiv:cond-mat/0403409), while its gaps are usually too narrow, and its spin splittings have had only one test against measurement (Sakano et al., arXiv:1205.3005)."}, "notes": ["The bands, and so the gap, were made self-consistent with spin–orbit coupling, with no atom moved.", "The crystal has an inversion, which with time reversal keeps every level twofold, so no band's spins are split.", "The remaining notes are on the crystal's structure and ground state.", "The ground state's band edges weren't searched for again with spin–orbit coupling, so its gap with that may be too wide. The ground state's two gaps alone don't show whether spin–orbit coupling has inverted the bands.", "Without spin–orbit coupling, the gap in r²SCAN+rVV10 of a compound of Pb, Bi or Po can be far wider than the real one, as it is in PbTe and Bi₂Te₃.", "With spin–orbit coupling a gap in r²SCAN+rVV10 is usually too narrow, unless the bands are inverted, so it needn't be nearer the real one than the gap without."], "caution": "Some of these results are doubtful; see the notes after them.", "structure": {"cell": {"a": 13.692, "b": 9.987, "c": 8.565}, "sites": [["Sr", "4c", 0.0003, 0.25, 0.0542], ["Sr", "4c", 0.1936, 0.25, 0.6524], ["Sr", "4c", 0.2859, 0.25, 0.1758], ["Sr", "8d", 0.0807, 0.5256, 0.3299], ["Ge", "4c", 0.0066, 0.25, 0.4458], ["Bi", "8d", 0.1691, 0.0053, 0.9491]], "relaxed_in": "r²SCAN+rVV10", "starting_structure": "a guess, made by putting other elements into another crystal's structure, and relaxing or resizing it with learned potentials"}, "values": {"r²SCAN_gap_without_the_coupling_eV": 0.55, "r²SCAN_gap_with_the_coupling_eV": 0.37, "valence_top_at": "Γ", "conduction_bottom_at": "Γ", "valence_spin_splitting_meV": 0, "valence_spin_splitting_coefficient_α_eV_Å": 0, "conduction_spin_splitting_meV": 0, "conduction_spin_splitting_coefficient_α_eV_Å": 0}, "ground_state": {"method": "r²SCAN+rVV10", "program": "dft", "energy_above_hull_meV_per_atom": 0, "magnetic_order": "none"}, "notes_on_the_results": {"notes": ["In so narrow a gap the coupling may have inverted the bands, which this calculation doesn't check.", "Without the coupling, the valence edge at Γ has three levels within 214 meV. With it, the second pair of levels there lies 168 meV lower than the first, and the third 354 meV lower. The closest fit to one threefold level has a split-off energy of 227 meV. That doesn't count as a value, since without the coupling another level lies only 14 meV beyond them, and may be among those pairs.", "Without the coupling, the conduction edge isn't a threefold level that lies clear of the other bands, so it gets no split-off energy."]}, "run_times": {"this_property": ["r²SCAN single point (32 atoms, 12 k-points): 35 s on 4 vCPUs (AMD EPYC).", "r²SCAN single point (32 atoms, 36 k-points): 13 s on 16 vCPUs (AMD EPYC).", "r²SCAN single point with band energies, 2 runs (32 atoms, 24 k-points): 17 s (bands at 4 k-points) and 59 s (bands at 42 k-points) on 16 vCPUs (AMD EPYC).", "r²SCAN+SOC single point with band energies (32 atoms, 18 k-points, with a search for the band edges over many further k-points): 69 s on 16 vCPUs (AMD EPYC).", "Together these used 44 vCPU-minutes."]}}